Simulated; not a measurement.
{"formula": "HfTaC2", "space_group": "P4/mmm", "property": "electric field gradients and quadrupole couplings", "method": {"name": "r²SCAN", "program": "dft", "known_error": "In our tests on 74 crystals, 83 quadrupole couplings of various elements lay typically 10% from the measured ones, and within 25% four times in five, though small ones can be far off."}, "notes": ["The gradients are for atoms at rest. Vzz is the tensor's principal value of largest size. A coupling is the size of eQVzz/h, for the isotope's tabulated quadrupole moment Q (Stone, IAEA, INDC(NDS)-0833, 2021). A site's number counts its element's sites in the structure's order.", "Spin–orbit coupling is left out, which can move the gradients at and beside Hf and Ta. In our tests it moved some heavy elements' by next to nothing, and Bi's in Bi₂Se₃ by over half."], "caution": "Some of these results are doubtful; see the notes after them.", "values": {"sites": {"Hf": {"Vzz_1e21_V_per_m2": 1.9, "asymmetry": 0.0, "Vzz_axis": "along c (towards a neighbouring C)", "isotope": "177Hf", "quadrupole_coupling_size_MHz": 155, "highest_NQR_line_MHz": 33.1}, "Ta": {"Vzz_1e21_V_per_m2": -7.52, "asymmetry": 0.0, "isotope": "181Ta", "quadrupole_coupling_size_MHz": 577, "highest_NQR_line_MHz": 124}, "C1": {"Vzz_1e21_V_per_m2": -0.3, "asymmetry": 0.0}, "C2": {"Vzz_1e21_V_per_m2": 0.2, "asymmetry": 0.0}}}, "structure": {"cell": {"a": 3.216, "c": 4.529}, "sites": [["Hf", "1a", 0, 0, 0], ["Ta", "1d", 0.5, 0.5, 0.5], ["C", "1b", 0, 0, 0.5], ["C", "1c", 0.5, 0.5, 0]], "relaxed_in": "r²SCAN", "starting_structure": "a calculated one from the Open Quantum Materials Database"}, "ground_state": {"method": "r²SCAN", "program": "dft", "energy_above_hull_meV_per_atom": 27, "magnetic_order": "none"}, "notes_on_the_results": {"notes": ["At Ta, C1 and C2, a coarser mesh of k-points may change the gradient by up to a quarter, or by 0.04 × 10²¹ V/m² where it is small.", "The remaining notes are on the crystal's structure and ground state.", "The crystal lies 27 meV per atom above another structure of this formula, one from the Materials Project in space group R-3m."]}, "run_times": {"this_property": ["r²SCAN single point with electric field gradients (4 atoms, 21,250 k-points): 13 s on 16 vCPUs (AMD EPYC).", "r²SCAN single point with electric field gradients (4 atoms, 8,112 k-points): 21 s on 4 vCPUs (AMD EPYC).", "Together these used 4.9 vCPU-minutes."]}}